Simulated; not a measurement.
{"subject": "Segregation of C in place of Si to the (011) twin boundary of NiSi (MnP type)", "series": ["Guests in place of Si at the (011) twin boundary of NiSi (MnP type), in which the guest changes", "C in place of Si at the grain boundaries of NiSi (MnP type), in which the boundary changes"], "method": "Plane-wave PAW r²SCAN, at a cutoff of 480 eV, with no spin–orbit coupling, zero-point energy or entropy. The periodic cell has 160 sites and one guest for every 0.66 nm² of the boundary, 8.3 Å from its images. Its size is fixed, and its second boundary, whose atoms are held, is 14.4 Å away. The learned potential PET-MAD proposed forms at the boundary from 24 starts. r²SCAN relaxed 3 of those forms, mostly the likeliest to be lowest. The perfect crystal, in a cell of 96 sites, was searched likewise. Throughout, the perfect crystal included, the guest replaces one Si atom. It may prefer another sort of site, which isn't compared here. A guest beside a vacancy wasn't tried, and a large one may lie lower there. Relaxations ran to 0.015 eV/Å, looser than the program's default, on 6 k-points with a Gaussian smearing of 0.25 eV. Each energy is a single point on 31 k-points, at a smearing of 0.15 eV, with a search for lower electronic states, extrapolated to no smearing. In those the program solves a few k-points and interpolates to the rest, which isn't its default, and the search's trials take a coarser mesh. The other cells' meshes are about as dense. The other methods are such single points on r²SCAN's lowest structures, scaled to their own volume of NiSi: PBEsol (390 eV, lengths × 0.9978) and RPBE (390 eV, lengths × 1.0162). Neighbours are an element's atoms up to 1.25 times as far as its nearest. A segregation energy is a form's energy less that of the guest's lowest form in the perfect crystal, so a negative one means that the boundary binds it. Whether the guest would dissolve or precipitate isn't tested.", "known_errors": "In our tests on 6 cases in conducting compounds, twice the area moved the lowest segregation energy by 0.03 eV on average (3% of the mean size, and at most 0.05 eV), and the change in the work of separation by 0.02 eV on average (2% of the mean size, and at most 0.03 eV). Harder searches on other potentials found a form over 0.05 eV lower, in the bulk or at the boundary, in 1 of 20 random cases, and on the faces in 1 of 20. The wider cells were of NiAl, RuAl and TiN, the searches were in those, ZrN and TaN, and neither had a silicide or an antisite.", "lab_check": "Too few measurements could be compared to pass or fail our segregation energies in conducting compounds. Against the only one, a loosely measured free energy in NiAl, r²SCAN bound the guest too strongly, by 438% of the measured size.", "clean_boundary": {"method": "r²SCAN", "crystal": "MnP type", "disorientation_deg": 62.13, "energy_J_m2": 0.279, "excess_volume_A": 0.04, "work_of_separation_J_m2": 3.16, "roomiest_hole_radius_A": 1.95, "roomiest_hole_radius_in_the_bulk_A": 1.93, "repeat_in_coincidence_cells": 1, "found_by": "A search of 854 trials on interatomic potentials, ranked by the learned PET-MAD, varied the grains' slide, the boundary's number of atoms and its repeat, at the crystal's composition. r²SCAN relaxed the lowest candidates, and this is the lowest of those that ended soundly, or the simplest that ties with it."}, "in_the_perfect_crystal": [{"form": "in place of Si", "r²SCAN": {"site_without_the_guest": {"neighbours": "6 Ni at a mean 2.34 Å and 4 Si at a mean 2.91 Å", "Voronoi_volume_A3": 12.3}, "guest_off_that_site_A": 0.32, "guest_to_neighbours_A": {"Ni": [1.93, 2.04, 2.04, 2.1, 2.1]}, "guest_Voronoi_volume_A3": 10.2, "largest_move_of_the_host_A": 0.37, "guest_Bader_charge_e": -0.76}}], "at_the_boundary": [{"form": "in place of Si, 2.0 Å from the plane", "such_places_per_nm2": 12.05, "r²SCAN": {"site_without_the_guest": {"neighbours": "6 Ni at a mean 2.33 Å and 3 Si at a mean 2.82 Å", "Voronoi_volume_A3": 12.2}, "guest_off_that_site_A": 0.46, "guest_to_neighbours_A": {"Ni": [1.94, 1.96, 1.97, 2.07, 2.13]}, "guest_Voronoi_volume_A3": 10.1, "largest_move_of_the_host_A": 0.29, "guest_Bader_charge_e": -0.74, "segregation_energy_eV": -0.35}}, {"form": "in place of Si, 0.9 Å from the plane", "such_places_per_nm2": 12.05, "r²SCAN": {"site_without_the_guest": {"neighbours": "6 Ni at a mean 2.34 Å and 3 Si at a mean 2.78 Å", "Voronoi_volume_A3": 12.4}, "guest_off_that_site_A": 0.31, "guest_to_neighbours_A": {"Ni": [1.96, 2.01, 2.03, 2.06, 2.07]}, "guest_Voronoi_volume_A3": 10.0, "largest_move_of_the_host_A": 0.45, "guest_Bader_charge_e": -0.78, "segregation_energy_eV": 0.06}}], "lowest_form": {"segregation_energy_eV": {"r²SCAN": -0.35, "PBEsol": -0.37, "RPBE": -0.32}, "agreement": "The methods agree on the sign. In r²SCAN, PBEsol and RPBE the boundary binds the guest. They span 0.05 eV, or 14% of the largest."}, "cohesion": {"method": "The cell is parted at the weakest cut that was found for the clean boundary (others may be as weak) by 13 Å of vacuum, with a dipole correction, and relaxed. The change in the work of separation is the guest's energy on the faces less that in its lowest form at the boundary (Rice and Wang's measure), so a positive one strengthens it and a negative one embrittles it. This is ideal brittle parting, with no plasticity, and it matters only as far as the guest gathers there. r²SCAN relaxed 3 of the potential's forms on the faces.", "lab_check": "Too few measurements could be compared to pass or fail our changes to cohesion in conducting compounds. r²SCAN had the right sign for 0 of 2 guests that mechanical tests find to strengthen NiAl's boundaries, or for 2 of 2 with the guest left where the cut finds it. No other compound was checked.", "with_the_guest_in_its_lowest_form_on_or_just_under_either_face": {"form": "in place of Si, 0.7 Å beneath the outermost plane of a face that ends in Si, though open to the vacuum", "r²SCAN": {"site_without_the_guest": {"neighbours": "4 Ni at a mean 2.29 Å and 1 Si at a mean 2.49 Å"}, "guest_off_that_site_A": 0.67, "guest_to_neighbours_A": {"Ni": [1.95, 1.96, 2.01, 2.08], "Si": [2.07]}, "largest_move_of_the_host_A": 0.15, "guest_Bader_charge_e": -1.02, "change_in_work_function_eV": 0.04, "segregation_energy_eV": -1.06}, "change_in_work_of_separation_eV_per_guest": {"r²SCAN": -0.71, "PBEsol": -0.72, "RPBE": -0.75}, "at_this_coverage": {"r²SCAN": {"J_m2": -0.17, "percent_of_the_clean_work": -5.4}}, "agreement": "The methods agree on the sign. In r²SCAN, PBEsol and RPBE it lowers the work of separation of the boundary. They span 0.04 eV, or 5% of the largest."}, "with_the_guest_left_where_that_cut_finds_it": "the same form"}, "structure": {"about": "The lowest form at the boundary, relaxed in r²SCAN, in Å, from the guest outwards. The boundary is normal to z.", "cell": [[5.111, 6.496, 0.0], [-5.111, 6.496, 0.0], [0.0, 0.0, 28.746]], "atoms": "C 0.00 0.00 0.00; Ni -1.07 1.41 -0.79; Ni 1.24 -0.19 1.50; Ni -1.11 -1.10 -1.20; Ni -1.18 0.38 1.66; Ni 1.32 -1.48 -0.76; Si -2.10 -1.57 0.86; Ni 1.38 2.16 -1.34; Si 2.20 1.78 0.76; Si -0.18 -3.04 -0.16; Si 2.30 0.21 -2.07; Si -0.31 -1.52 2.72; Si 0.45 1.71 2.67; Si 0.48 -1.46 -2.96; Si -0.18 3.44 -0.19; Si -0.26 1.77 -2.96; Si -2.89 1.73 0.81; Si -2.79 0.17 -2.04; Si 3.04 -1.52 0.81; Ni 1.34 -2.84 1.77; Ni -1.22 3.01 1.75; Ni -1.22 -0.17 -3.78; Ni -1.21 -3.51 1.77; Ni -3.68 -1.68 -0.89; Ni -3.76 -0.24 1.76; Si -2.10 -3.02 -2.07; Ni 3.85 1.57 -0.91; Si 2.28 0.14 3.59; Ni 3.87 0.42 1.75; Ni 1.33 3.66 1.80; Ni 3.93 -1.17 -1.30; Ni 1.33 0.42 -4.15; Si -2.16 3.41 -2.01; Si -2.78 0.18 3.72; Si -4.76 0.22 -0.20; Ni 1.32 -4.41 -1.29; Ni -1.15 1.51 4.44; Ni 1.28 -1.76 4.47; Ni 1.41 3.08 -3.82; Ni -1.25 -1.19 4.83; Ni -1.13 -2.83 -4.14; Ni 1.41 -3.42 -3.79; Si -2.21 -3.06 3.72; Ni 1.36 2.03 4.79; Ni 3.89 -0.18 -3.80; Si 0.47 -4.78 2.71; Si -2.21 3.42 3.72; Si -2.09 1.72 -4.90; Ni -1.15 3.65 -4.09; Si -0.29 -4.72 -3.01; Si 0.41 0.12 5.59; Ni -3.77 0.42 -4.13; Si 2.28 -1.54 -4.90; Si -0.35 4.99 2.71; Si 0.47 5.03 -3.00; Si -2.82 -1.53 -4.92; Si -0.28 0.07 -5.88; Si 3.01 1.72 -4.92; Ni 3.92 1.49 4.40; Ni 3.83 -1.19 4.81; Si -0.30 -3.14 5.59; Si -0.29 3.38 5.59; Ni 1.27 4.76 4.43; Si 0.46 -3.18 -5.88; Ni 1.37 -4.45 4.83; Si 0.44 3.32 -5.88; Ni 1.40 1.38 -6.66; Ni -1.23 -1.87 -6.66; Si -2.12 1.73 6.55; Si 2.25 -1.52 6.56; Ni 1.33 -1.29 -6.99; Si -2.87 -1.52 6.54; Si -4.73 0.13 5.59; Ni -1.16 1.96 -6.99; Si 2.98 1.72 6.52; Ni -1.18 -0.22 7.34; Si 4.84 0.08 -5.88; Ni -3.70 1.38 -6.66; Ni 1.38 0.37 7.68; Ni 1.30 3.03 7.34; Ni -3.78 -1.29 -7.00; Si -2.10 0.01 -7.80; Ni -1.23 4.63 -6.65; Ni 1.30 -3.47 7.35; Ni -1.26 -2.89 7.68; Ni 3.93 -0.22 7.34; Si 3.01 0.01 -7.80; Ni -1.15 -4.54 -7.00; Ni -3.74 0.37 7.67; Ni -1.25 3.61 7.68; Si 0.42 -1.58 8.46; Si -0.30 1.67 8.46; Si 2.27 -3.24 -7.80; Si 2.27 3.26 -7.80; Si 0.43 1.60 -8.75; Si -0.26 -1.65 -8.75; Ni 1.40 -0.33 -9.52; Si -2.13 0.04 9.42; Si -0.30 -4.83 8.46; Si 0.43 4.92 8.46; Si 2.98 0.04 9.43; Ni -1.14 0.21 -9.91; Si -0.27 4.85 -8.74; Si 0.43 -4.90 -8.75; Ni -1.24 2.92 -9.53; Si 2.26 -3.21 9.43; Ni -3.71 -0.33 -9.53; Si 2.26 3.29 9.42; Ni -1.23 -3.58 -9.53; Ni 1.31 1.34 10.21; Ni 1.30 -3.03 -9.91; Ni -1.17 -1.90 10.21; Ni 1.30 3.46 -9.91; Ni 3.97 0.21 -9.91; Ni 1.38 -1.32 10.54; Ni -1.25 1.93 10.54; Ni -3.80 1.34 10.20; Si -2.19 -1.71 -10.64; Si 2.34 1.54 -10.64; Si -2.77 1.54 -10.64; Si 2.92 -1.71 -10.64; Ni -1.17 4.59 10.21; Ni -3.73 -1.32 10.54; Si -0.30 -0.02 11.35; Ni -1.25 -4.57 10.54; Si 0.48 0.01 -11.65; Si 0.44 3.23 11.35; Si 0.44 -3.27 11.35; Si -0.32 -3.24 -11.65; Si -0.32 3.26 -11.65; Si 4.81 -0.02 11.34; Si -4.63 0.01 -11.65; Si -2.14 -1.66 12.29; Si 2.28 1.59 12.29; Si -2.83 1.59 12.29; Ni -1.20 -1.27 -12.60; Ni -1.20 1.33 -12.60; Si 2.97 -1.66 12.29; Ni 1.36 -1.91 -12.60; Ni 1.36 1.98 -12.60; Ni 1.31 -0.34 13.07; Ni 3.91 -1.27 -12.60; Ni 3.91 1.33 -12.60; Ni -1.17 2.91 13.07; Ni 1.36 -4.52 -12.60; Ni 1.36 4.58 -12.60; Ni -1.26 0.21 13.45; Ni -1.17 -3.59 13.07; Ni -3.80 -0.34 13.07; Si 2.23 0.01 -13.55; Si -2.88 0.01 -13.55; Ni 1.41 -3.04 13.45; Ni 1.41 3.46 13.45; Ni 3.85 0.21 13.45; Si -2.08 -3.24 -13.55; Si -2.08 3.26 -13.55; Si 0.37 1.54 14.19; Si -0.21 -1.71 14.19; Si -0.21 4.79 14.19; Si 0.37 -4.96 14.19"}, "run_times": ["relaxations with the learned potential PET-MAD, which propose the guest's sites, 3 runs (96 to 160 atoms): 84 to 295 s each on 16 vCPUs (AMD EPYC).", "r²SCAN relaxation, 7 runs (96 to 160 atoms): 98 to 428 s each on 8 vCPUs (AMD EPYC).", "r²SCAN single point, with a search for lower electronic states, in the DFT code, 2 runs (96 atoms): 336 to 509 s each on 8 vCPUs (AMD EPYC).", "PBEsol stresses of the perfect crystal, for its lattice, in the DFT code (8 atoms): 54 s on 16 vCPUs (AMD EPYC).", "PBEsol single point, with a search for lower electronic states, in the DFT code, 2 runs (96 atoms): 244 to 282 s each on 8 vCPUs (AMD EPYC).", "RPBE stresses of the perfect crystal, for its lattice, in the DFT code (8 atoms): 49 s on 16 vCPUs (AMD EPYC).", "RPBE single point, with a search for lower electronic states, in the DFT code, 2 runs (96 atoms): 251 to 263 s each on 8 vCPUs (AMD EPYC).", "r²SCAN single point, with a search for lower electronic states, in the DFT code, 4 runs (160 atoms): 39 to 70 s each on one H200.", "r²SCAN single point, with a search for lower electronic states, in the DFT code, 2 runs (160 atoms): 485 to 723 s each on 16 vCPUs (AMD EPYC, Intel Xeon).", "PBEsol single point, with a search for lower electronic states, in the DFT code (160 atoms): 282 s on 16 vCPUs (AMD EPYC).", "PBEsol single point, with a search for lower electronic states, in the DFT code, 3 runs (160 atoms): 21 to 28 s each on one H200.", "RPBE single point, with a search for lower electronic states, in the DFT code (160 atoms): 406 s on 16 vCPUs (AMD EPYC).", "RPBE single point, with a search for lower electronic states, in the DFT code, 3 runs (160 atoms): 26 to 37 s each on one H200.", "r²SCAN relaxation, 2 runs (160 atoms): 12 to 13 s each on one H200.", "r²SCAN relaxation, 3 runs (160 atoms): 164 to 371 s each on 16 vCPUs (AMD EPYC)."]}